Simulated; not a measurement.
{"formula": "Fe2Ge3", "space_group": "Pcca", "property": "magnetic ordering temperature, exchange couplings and magnons", "method": {"name": "r²SCAN linear response, with a classical Monte Carlo", "program": "The DFT code and UppASD 6.0.2", "known_error": "On insulators it came within a fifth of the measured ordering temperature for 10 of 16 in our first test, but within a quarter for only 3 of 11 in a second, where it gave 0.5 to 5 times the measured one."}, "notes": ["The spins are turned slightly, with all the electrons free to relax, and the energy is mapped on E = −Σ J e·e over pairs of unit vectors, so a positive J favours parallel spins.", "The response is on a k-mesh of 96 points, with 212 empty bands and a smearing of 0.05 eV.", "The Curie–Weiss temperature is much rougher than an ordering temperature, and can have the wrong sign where couplings compete.", "A coupling's neighbours are the number of such pairs that an atom of its first site has, on average.", "For Cr, Mn, Fe and Ni, r²SCAN's couplings are about 1.1 to 1.7 times too strong (judging by Alaei et al., arXiv:2504.15764). Classical spins order too low, which partly hides that in the temperature.", "An element's sites are numbered as they come in the structure.", "The remaining notes are on the crystal's structure and ground state.", "r²SCAN puts the magnetic metals Cr, Fe and Co too low in energy beside many of their compounds, so one that has been made can seem unstable, most of all where that element is among its competing phases.", "In an intermetallic compound, boride, carbide or silicide of a transition metal, the gap in r²SCAN can be too wide as well as too narrow.", "r²SCAN can choose the wrong magnetic order, or give one to a crystal that really has none."], "caution": "Some of these results are doubtful; see the notes after them.", "values": {"neel_temperature_K": 854, "mean_field_temperature_K": 1220, "curie_weiss_temperature_K": -1800, "model_keeps_the_order": true, "magnon_bandwidth_meV": 638, "fastest_magnon_speed_km_per_s": 160, "mean_spins_with_what_they_induce_μB": {"Fe1": 1.09, "Fe2": 1.29}, "chief_couplings": [{"pair": "Fe2–Fe2", "distance_Å": 3.0, "neighbours": 2, "spins": "opposed", "J_meV": -38.1}, {"pair": "Fe2–Fe2", "distance_Å": 4.39, "neighbours": 2, "spins": "opposed", "J_meV": -59.3}, {"pair": "Fe1–Fe2", "distance_Å": 3.01, "neighbours": 2, "spins": "opposed", "J_meV": -42.6}, {"pair": "Fe1–Fe2", "distance_Å": 4.39, "neighbours": 2, "spins": "opposed", "J_meV": -46.6}, {"pair": "Fe1–Fe1", "distance_Å": 3.01, "neighbours": 2, "spins": "opposed", "J_meV": -45.7}, {"pair": "Fe1–Fe1", "distance_Å": 4.37, "neighbours": 2, "spins": "opposed", "J_meV": -41.3}]}, "structure": {"cell": {"a": 5.563, "b": 5.574, "c": 9.03}, "sites": [["Fe", "4d", 0.25, 0, 0.0634], ["Fe", "4e", 0.25, 0.5, 0.1882], ["Ge", "4c", 0, 0.1533, 0.25], ["Ge", "8f", 0.0847, 0.3037, 0.9188]], "relaxed_in": "r²SCAN", "starting_structure": "a guess, made by putting other elements into another crystal's structure, and relaxing or resizing it with learned potentials"}, "ground_state": {"method": "r²SCAN", "program": "dft", "energy_above_hull_meV_per_atom": 144, "magnetic_order": "antiferromagnetic"}, "notes_on_the_results": {"notes": ["With all its spins parallel, the crystal lies 125 meV per spin above this order in r²SCAN, which is far less than in the model. So its spins don't follow the model, and none of these values can be relied on.", "In this calculation it is an insulator.", "All of one atom's couplings add up to: Fe1 +313, Fe2 +318 meV. In such a sum each counts as positive where it favours this order. The model fades them out between 7 and 14 Å, and each sum is of the faded ones, though the chief couplings are given whole. In the model, parallel spins lie 391 meV per spin above this order, with the structure held.", "In the model this order is stable against every small turn, so no spiral, canting or other order lies lower.", "The magnons are from linear spin-wave theory without anisotropy. The highest magnons lie above this calculation's gap of about 0.53 eV, though the theory assumes that they lie far below the electrons' own excitations. So their bandwidth may be far too high.", "With the same couplings, quantum spins that all had one S would have mean-field and Curie–Weiss temperatures (S + 1)/S times as large as these classical ones. But the model's moments differ in size, and if the real spins do too, no such factor holds."]}, "run_times": {"this_property": ["r²SCAN single point (20 atoms, 75 k-points, spin-polarised, light settings): 35 s on 4 vCPUs (AMD EPYC).", "r²SCAN single point with exchange couplings (20 atoms, 96 k-points, spin-polarised): 20 min on 16 vCPUs (AMD EPYC).", "UppASD, classical Heisenberg Monte Carlo temperature scan with the model's ground state and spin waves (8 spins and 1,288 couplings per cell, supercells of some thousands of spins): 22 s on 16 vCPUs (AMD EPYC).", "Together these used 5.4 vCPU-hours."]}}